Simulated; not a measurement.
{"material": "amorphous Fe₆₁B₂₄Si₁₅", "nominal_atomic_percent": {"B": 24.0, "Fe": 61.0, "Si": 15.0}, "how_its_cells_were_made": "The learned potential PET-OMat-S 1.0 cooled 4 melts of about 100 atoms (starting temperature 2400 to 2600 K) at 65 to 73 K/ps, with its pressure corrected to DFT's, to 45% of their starting temperature, and then to 300 K in a few ps. VASP, in r²SCAN at one k-point, with collinear spin from a ferromagnetic start, then relaxed each glass's atoms and volume at 0 K. So fast a quench leaves more disorder than a real glass has, and the composition may really crystallise or unmix.", "cell": "Number 1 of 4. One cell's values scatter about the glass's.", "atoms_in_the_cell": {"B": 24, "Fe": 61, "Si": 15}, "structure": {"method": "A learned potential's quench, relaxed in r²SCAN by VASP.", "cubic_cell_side_angstrom": 10.068, "positions_angstrom": {"B": [[1.2, 2.0, 8.01], [1.29, 5.4, 3.15], [5.2, 7.03, 7.2], [3.71, 9.99, 6.94], [2.07, 9.45, 6.41], [9.42, 3.43, 4.7], [9.32, 6.84, 5.17], [7.92, 5.75, 7.89], [3.76, 4.32, 1.6], [6.02, 3.18, 8.24], [2.91, 9.92, 2.89], [6.94, 9.2, 9.11], [4.2, 2.68, 2.35], [4.56, 3.85, 7.44], [5.76, 8.8, 3.5], [5.89, 7.6, 2.05], [5.42, 0.25, 9.1], [1.96, 4.37, 1.82], [8.87, 6.96, 1.92], [1.03, 9.42, 9.84], [9.42, 7.96, 6.6], [4.53, 7.63, 8.8], [3.95, 9.38, 8.73], [2.24, 8.27, 3.57]], "Fe": [[8.87, 9.9, 9.77], [3.84, 5.77, 8.29], [8.2, 9.53, 7.34], [1.23, 9.96, 4.29], [0.81, 5.03, 5.07], [2.68, 7.9, 9.8], [1.15, 7.84, 5.56], [6.78, 1.27, 7.99], [0.12, 3.06, 6.61], [6.47, 6.98, 8.9], [7.52, 7.61, 3.58], [4.37, 1.72, 7.97], [0.86, 8.26, 8.03], [4.05, 8.22, 2.48], [2.94, 4.01, 3.54], [0.28, 3.51, 2.79], [4.77, 5.85, 3.0], [2.38, 6.62, 1.82], [9.0, 9.06, 4.87], [5.21, 7.34, 5.11], [7.66, 2.4, 10.01], [4.95, 0.43, 2.51], [5.84, 3.69, 1.69], [0.31, 3.76, 9.18], [4.49, 3.85, 9.54], [7.65, 3.39, 3.65], [2.81, 6.51, 4.35], [6.17, 3.16, 6.02], [3.33, 1.57, 3.85], [2.41, 3.8, 7.49], [9.86, 5.91, 7.19], [7.53, 8.01, 0.77], [7.26, 0.43, 3.51], [3.63, 9.2, 4.86], [7.01, 5.84, 1.99], [0.21, 0.36, 6.47], [8.98, 5.42, 3.52], [1.39, 1.37, 2.34], [4.69, 6.25, 0.59], [9.14, 9.37, 2.29], [5.62, 9.06, 7.44], [7.47, 7.17, 6.34], [2.16, 0.19, 8.42], [8.33, 4.71, 5.85], [2.45, 4.81, 10.06], [2.36, 1.42, 6.34], [5.18, 1.74, 0.38], [5.14, 0.91, 5.64], [0.63, 1.36, 0.0], [6.13, 5.2, 7.2], [0.04, 7.8, 0.5], [8.12, 1.68, 5.91], [3.31, 7.96, 7.13], [9.42, 1.4, 3.97], [8.06, 3.68, 7.96], [4.21, 5.22, 5.74], [0.28, 5.45, 1.34], [0.34, 7.35, 3.3], [8.67, 5.68, 9.82], [5.22, 8.79, 0.3], [3.13, 0.26, 0.64]], "Si": [[6.6, 4.73, 9.74], [1.34, 2.54, 4.63], [8.42, 4.01, 1.43], [6.49, 5.37, 4.6], [3.83, 2.98, 5.63], [6.95, 0.32, 1.13], [2.61, 2.46, 9.62], [9.16, 1.62, 8.22], [5.7, 2.28, 3.78], [6.75, 9.27, 5.4], [2.12, 6.05, 6.72], [8.71, 7.66, 8.62], [1.44, 9.0, 1.8], [9.05, 1.68, 1.7], [0.96, 6.18, 9.19]]}}, "density": {"method": "The volume that VASP's r²SCAN gave after the learned potential's quench.", "known_error": "Against 31 measured amorphous metals it was 3% high on average, and its root-mean-square error in a change was 9%.", "g_per_cm3": 6.65}}